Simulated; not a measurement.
{"guest": "Sb", "face": "C54-TiSi₂(111)", "about": "Sb in place of Si, from the face inwards. That bears on whether it gathers at the face of a growing film of TiSi2, or is buried in it. The face was cut from the crystal with a = 4.81, b = 8.27, c = 8.54 Å, with Si outermost.", "method": "Plane-wave PAW DFT in VASP 6.6.1, with its usual datasets at 450 eV. rev-vdW-DF2 made the structures, from the proposals of the learned potential PET-MAD. RPBE, BEEF-vdW and r²SCAN+rVV10 are single points on those, with all lengths scaled to each one's own lattice. The face is an ideal one, in a small cell with no other defect, and energies are electronic unless they say otherwise. The slab is Ti18Si36, 10.6 Å thick with its lowest 15 atoms held, in a cell of 0.68 nm² by 24.4 Å. Its k-mesh is 3×2 shifted for structures and 5×4 shifted for energies, which are extrapolated from a Gaussian smearing of 0.2 eV, and have a dipole correction. The slab's runs have no spin, and each state was tested for a magnet from one start in rev-vdW-DF2. As the clean slab relaxed, an atom moved by 1.07 Å from the ideal cut. Against rev-vdW-DF2's, lengths are +0.7% in RPBE, -0.1% in BEEF-vdW, -0.4% in r²SCAN+rVV10. The guest is counted from SbH3 less 3/2 H2, in the gas, and the atom that it replaces from solid Si, which needn't be in equilibrium with this compound.", "search": "One Si atom was replaced in each of 4 of its planes. At each site, PET-MAD relaxed 32 starts up to 1.5 Å off the site, and DFT the lowest one or two that stayed within 2.4 Å of it and left the other atoms on theirs. Any structure in which whole planes of the film had slid was set aside, even if lower, since these values are for the unfaulted film. The guest may be lower between the atoms, on top of the face, or where a neighbour has filled the site, none of which is sought here, and nor is any barrier.", "known_errors": ["Our check against measurements, mostly quoted ones, had only lone atoms in pure metals, with no halogen and only two on a lattice site. It added the interstitials' zero-point energies. For the deepest H's energy against the enthalpy of solution in the bulk, in 14 cases (H), rev-vdW-DF2 was off by a mean 0.11 eV (24% of their mean size), and by 21% in the changes between them, which met our mark. The first figure is 42% in RPBE, 52% in BEEF-vdW and 23% in r²SCAN+rVV10. For the face's state against the deepest, beside the enthalpy of segregation, in 15 cases (C, S, Si and H), rev-vdW-DF2 was off by a mean 0.29 eV (23% of their mean size), and by 56% in the changes between them, which missed our mark. The first figure is 25% in RPBE, 25% in BEEF-vdW and 30% in r²SCAN+rVV10. Those on a lattice site were off by 0.70 eV (50%) and 0.75 eV (79%), against measurements that we had marked beforehand as weak.", "In random samples, the differences between a case's states and tops moved by a mean 0.01 eV (1% of their mean size) and at most 0.10 eV, in 174 cases, with two more k-points each way in rev-vdW-DF2. Lone atoms' formation energies then moved by a mean 0.01 eV (1% of their mean size) and at most 0.14 eV, in 171 cases. The Bader charges' grid wasn't tested.", "Our DFT code, a second code with its own datasets, differed on the energies between states and tops by a mean 0.02 eV (1% of their mean size) and at most 0.14 eV, in 122 cases, and in r²SCAN+rVV10 by a mean 0.02 eV (1% of their mean size) and at most 0.15 eV, in 122 cases. It didn't repeat the formation energies.", "On lattice sites, a larger slab moved those differences in rev-vdW-DF2 by a mean 0.11 eV (13% of their mean size) and at most 0.53 eV, in 18 cases, and the formation energies by a mean 0.09 eV (5% of their mean size) and at most 0.59 eV, in 20 cases.", "Between the atoms, a larger slab moved those differences in rev-vdW-DF2 by a mean 0.08 eV (4% of their mean size) and at most 0.37 eV, in 9 cases, and the formation energies by a mean 0.05 eV (4% of their mean size) and at most 0.20 eV, in 9 cases.", "With three times the starts, on the same potential, 1 of 119 states and 1 of 15 tops were new or over 0.05 eV lower."], "sites": [{"site_under_the_outermost_atoms_Å": 0.0, "the_guest_lies": "in the site", "formation_energy_eV": {"rev-vdW-DF2": -1.98, "RPBE": -1.5, "BEEF-vdW": -1.86, "r²SCAN+rVV10": -1.94, "range": "0.48 eV, 26% of their mean size", "signs": "agree"}, "energy_over_that_at_4.4_Å_eV": {"rev-vdW-DF2": -1.7, "RPBE": -1.75, "BEEF-vdW": -1.85, "r²SCAN+rVV10": -1.78, "range": "0.15 eV, 8% of their mean size", "signs": "agree"}, "in_rev-vdW-DF2": {"move_off_the_site_Å": 0.68, "height_over_the_clean_face's_outermost_atoms_Å": 0.56, "nearest_neighbours_Å": {"Ti": [2.79, 2.84, 3.07], "Si": [2.83, 2.84]}, "bader_charge_e": -0.38, "largest_move_of_a_film_atom_Å": 0.17, "it_and_its_neighbours_Å": "Sb 0.00 0.00 0.56; Ti 1.84 -1.46 -0.95; Si 0.46 2.48 -0.73; Si 0.37 0.47 -2.21; Ti -1.89 1.50 -0.95; Ti -1.25 -1.52 -1.79"}}, {"site_under_the_outermost_atoms_Å": 0.6, "the_guest_lies": "beside or over the vacancy, rather than in it", "formation_energy_eV": {"rev-vdW-DF2": -1.74, "RPBE": -1.23, "BEEF-vdW": -1.55, "r²SCAN+rVV10": -1.69, "range": "0.51 eV, 33% of their mean size", "signs": "agree"}, "energy_over_that_at_4.4_Å_eV": {"rev-vdW-DF2": -1.45, "RPBE": -1.49, "BEEF-vdW": -1.54, "r²SCAN+rVV10": -1.53, "range": "0.09 eV, 6% of their mean size", "signs": "agree"}, "in_rev-vdW-DF2": {"move_off_the_site_Å": 0.83, "height_over_the_clean_face's_outermost_atoms_Å": 0.17, "nearest_neighbours_Å": {"Si": [2.67], "Ti": [2.68, 2.8, 2.92]}, "bader_charge_e": -0.53, "largest_move_of_a_film_atom_Å": 0.13, "it_and_its_neighbours_Å": "Sb 0.00 0.00 0.17; Si -0.06 -2.65 -0.08; Ti 1.71 1.72 -0.96; Ti -2.21 -1.31 -0.95; Ti -1.43 1.63 -1.80"}}, {"site_under_the_outermost_atoms_Å": 3.1, "the_guest_lies": "in the site", "formation_energy_eV": {"rev-vdW-DF2": -0.33, "RPBE": 0.22, "BEEF-vdW": -0.05, "r²SCAN+rVV10": -0.18, "range": "0.55 eV, 282% of their mean size", "signs": "differ"}, "energy_over_that_at_4.4_Å_eV": {"rev-vdW-DF2": -0.05, "RPBE": -0.03, "BEEF-vdW": -0.04, "r²SCAN+rVV10": -0.03, "range": "0.02 eV, of values near zero", "signs": "too near zero to tell"}, "in_rev-vdW-DF2": {"move_off_the_site_Å": 0.08, "height_over_the_clean_face's_outermost_atoms_Å": -3.04, "nearest_neighbours_Å": {"Ti": [2.65, 2.66, 2.82, 2.84, 2.87], "Si": [2.67, 2.72, 2.84, 2.92, 2.94, 3.14, 3.17, 3.17]}, "bader_charge_e": -0.48, "largest_move_of_a_film_atom_Å": 0.33, "it_and_its_neighbours_Å": "Sb 0.00 0.00 -3.04; Ti 0.91 1.12 -0.82; Ti -0.06 -2.07 -4.71; Si -2.42 -1.07 -3.38; Si 1.72 2.08 -3.42; Ti -2.27 1.01 -1.70; Si -1.51 1.96 -4.43; Ti 0.80 0.92 -5.60; Ti 1.54 -2.00 -1.68; Si -0.73 -0.73 -0.31; Si 2.34 -1.13 -4.41; Si 3.06 0.03 -2.32; Si -0.81 -2.98 -2.35; Si -0.66 3.01 -2.31"}}, {"site_under_the_outermost_atoms_Å": 4.4, "the_guest_lies": "in the site", "formation_energy_eV": {"rev-vdW-DF2": -0.29, "RPBE": 0.25, "BEEF-vdW": -0.01, "r²SCAN+rVV10": -0.16, "range": "0.54 eV, 304% of their mean size", "signs": "differ"}, "in_rev-vdW-DF2": {"move_off_the_site_Å": 0.07, "height_over_the_clean_face's_outermost_atoms_Å": -4.32, "nearest_neighbours_Å": {"Ti": [2.63, 2.66, 2.79, 2.83, 2.9], "Si": [2.64, 2.68, 2.83, 2.92, 2.94, 3.17]}, "bader_charge_e": -0.49, "largest_move_of_a_film_atom_Å": 0.25, "it_and_its_neighbours_Å": "Sb 0.00 0.00 -4.32; Ti -2.44 -0.93 -4.66; Si 0.84 1.24 -2.15; Ti 1.57 2.11 -4.67; Si -0.04 -2.05 -6.04; Ti 2.28 -0.99 -5.58; Si 1.54 -1.97 -2.98; Ti -1.52 2.03 -5.59; Ti -0.75 -0.86 -1.66; Si -2.36 1.15 -3.05; Si 0.77 1.08 -6.95; Si -0.80 -2.91 -3.35"}}], "run_times": ["a search with the learned potential PET-MAD, 5 runs (54 atoms): 38 to 59 s each on 16 vCPUs (AMD EPYC, Intel Xeon).", "rev-vdW-DF2 single point on a slab in our DFT code, 5 runs (54 atoms): 19 to 28 s each on 16 vCPUs (AMD EPYC).", "r²SCAN+rVV10 single point on a slab in our DFT code, 5 runs (54 atoms): 53 to 78 s each on 16 vCPUs (AMD EPYC)."]}